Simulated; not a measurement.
{"formula": "Zn3Ga7", "space_group": "C2/m", "property": "optical response and colour of a metal", "method": {"name": "r²SCAN", "program": "dft", "known_error": "In our tests on 21 metals, its reflectance near 633 nm missed the measured one by 4 percentage points in the median, but by 19 to 28 in copper, TiN and AuAl₂, and in an earlier test by 38 in VN."}, "notes": ["The spectrum is that of independent particles, without local fields or spin–orbit coupling. The free electrons' damping isn't calculated, but taken as 0.1 eV. The transitions between bands are smeared by 0.1 eV, and their lifetimes, which would smooth peaks and dips, are left out.", "A reflectance is a flat surface's at normal incidence, and the colour is that of its mirror reflection in daylight. They and ε are means over polarisations. The film is free-standing and has that mean ε, and the sunlight is AM1.5G. The sphere is far smaller than the wavelength, and a value for a range is a mean over photon energy.", "The lowest plasmon is taken as the first energy at which ε₁ rises through zero with an ε₂ under 2, or under 5 if that zero is sharp. The strongest peak of energy loss can lie far higher. Over 8 eV ε₁ often grazes zero, so the plasmon can be many eV wide, and another zero could have counted. Its energy hasn't been tested against measurement."], "values": {"unscreened_plasma_energy_of_free_electrons_eV": 9.94, "least_unscreened_plasma_energy_over_polarisations_eV": 8.87, "polarisation_of_plasmon_and_onset": "in the direction in which the crystal conducts best", "lowest_plasmon_eV": 13.4, "interband_onset_eV": null, "reflectance_percent": {"450 nm": 87, "550 nm": 85, "633 nm": 86, "650 nm": 86}, "permittivity_at_633_nm": {"ε1": -41, "ε2": 23}, "interband_ε2": {"0.5 eV": 162, "0.75 eV": 84, "1 eV": 42, "1.25 eV": 30, "1.5 eV": 28, "2 eV": 21, "3 eV": 8.2, "5 eV": 1.5}, "plasmonic_quality_−ε1/ε2_at_633_nm": 1.8, "colour_CIELAB": {"L*": 94, "a*": 1, "b*": -1, "C*": 1}, "sunlight_absorbed_by_an_opaque_piece_percent": 11, "daylight_through_a_10_nm_film_percent": 11, "width_of_hyperbolic_range_eV": 0.0, "absorption_of_a_small_sphere_in_water_um2_per_um3": {"400 to 700 nm": 4.1, "700 to 1350 nm": 1.1}, "mean_interband_ε2_from_800_to_2500_nm": 60}, "structure": {"cell": {"a": 8.087, "b": 5.09, "c": 8.608, "beta": 103.14}, "sites": [["Zn", "2a", 0, 0, 0], ["Zn", "4i", 0.1777, 0, 0.7941], ["Ga", "2c", 0, 0, 0.5], ["Ga", "4i", 0.1946, 0, 0.2946], ["Ga", "4i", 0.3877, 0, 0.6008], ["Ga", "4i", 0.3846, 0, 0.0874]], "relaxed_in": "r²SCAN", "starting_structure": "a calculated one from the Alexandria database"}, "ground_state": {"method": "r²SCAN", "program": "dft", "energy_above_hull_meV_per_atom": 125, "magnetic_order": "none"}, "notes_on_the_results": {"notes": ["The free electrons' plasma energy is 9.94 eV (10.5 along a, 10.4 along b and 8.9 perpendicular to the ab plane). The plasmon is given for light polarised in the direction in which the crystal conducts best. With the transitions between bands, the lowest plasmon lies at 13.40 eV, where that polarisation's ε₁ rises through zero and ε₂, with the free electrons' part, is 0.21.", "For light polarised in the direction in which the crystal conducts best, the ε₂ of the transitions between bands is already over 1 at 0.3 eV, the lowest energy that is looked at, so no onset is given. But it falls under 1 higher up. Counting only energies below 5 eV, it stays there longest from 4.70 eV, and that stretch lasts up to 21 eV, as far as is looked. A clear window, in which it stays under 1 just above the plasmon, is looked for only where the plasmon lies under 5 eV.", "At 633 nm, by axis, ε is −54 + 15i at 4° from a, −38 + 26i along b and −30 + 27i nearly perpendicular to the ab plane. Depending on the polarisation, the reflectance runs from 81 to 93%, a contrast of 13 points by the unrounded values.", "The absorption of a small sphere of it in water has no strong, clear peak between 0.5 and 5 eV, but rises to 44 μm² per μm³ by 5 eV. The sphere's plasmon needs ε₁ near −3.5 and a small ε₂."]}, "run_times": {"this_property": ["r²SCAN single point with independent-particle optics (10 atoms, 405 k-points, 120 bands, k·p interpolation between the k-points): 82 s on 16 vCPUs (Intel Xeon)."]}}